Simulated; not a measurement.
{"formula": "CsSn3Br7", "space_group": "C2/m", "property": "refractive index and optical absorption", "method": {"name": "r²SCAN+rVV10 by independent particles, moved to HSE06's gap, without excitons, local fields, phonons or spin–orbit coupling", "program": "dft", "known_error": "In our tests on 54 crystals with direct gaps over 1.2 eV, it missed the refractive index measured below the gap by 3% on average, while Abbe numbers were about a quarter too high, and absorption near the edge was often only half the measured."}, "notes": ["The onsets share the error of HSE06's gap. In our tests on 31 oxides and halides of Zn, Cd, Ga, In, Ge, Sn or Sb, HSE06's gap was nearly always narrower than the measured one, by 0.55 eV on average.", "Coordinates of k are in the reciprocal axes of the conventional cell.", "The remaining notes are on the crystal's structure and ground state.", "The gap of a halide in r²SCAN+rVV10 is typically 25 to 35% too narrow, by our tests."], "caution": "Some of these results are doubtful; see the notes after them.", "values": {"refractive_index_at_long_wavelengths": 2.36, "electronic_permittivity": 5.58, "refractive_index_at_589_nm": 2.58, "refractive_index_at_589_nm_by_polarisation": {"at 30° from c": 2.42, "at 43° from a": 2.57, "along b": 2.75}, "birefringence_at_long_wavelengths": 0.197, "birefringence_at_589_nm": 0.333, "abbe_number": null, "onset_of_direct_absorption_at_1_per_μm_eV": 2.69, "onset_above_band_gap_eV": 0.16, "onset_of_direct_absorption_at_10_per_μm_eV": 2.91, "direct_absorption_at_589_nm_per_μm": 0, "efficiency_of_an_ideal_solar_cell_0.5_μm_thick_by_direct_absorption_percent": 8.4}, "structure": {"cell": {"a": 9.383, "b": 10.805, "c": 7.336, "beta": 103.14}, "sites": [["Cs", "2a", 0, 0, 0], ["Sn", "2b", 0, 0.5, 0], ["Sn", "4h", 0, 0.2749, 0.5], ["Br", "2c", 0, 0, 0.5], ["Br", "4i", 0.3459, 0, 0.3086], ["Br", "8j", 0.1842, 0.3017, 0.2187]], "relaxed_in": "r²SCAN+rVV10", "starting_structure": "a calculated one from the Alexandria database"}, "ground_state": {"method": "r²SCAN+rVV10", "program": "dft", "energy_above_hull_meV_per_atom": 58, "magnetic_order": "none"}, "notes_on_the_results": {"notes": ["Every transition is moved up by 0.45 eV, which makes the least direct gap 2.67 eV, as in HSE06. The band gap in HSE06 is 2.52 eV, and without phonons nothing is absorbed between the two.", "The transition across r²SCAN+rVV10's least direct gap, at the zone-boundary point k = (0.5, 0.5, 0), is allowed: its Kane energy 2|p|²/m is 1.36 eV, as a mean over polarisations.", "Some polarisation reaches 1 per μm at 2.67 eV, and at 2.95 eV all of them do, a spread of 0.28 eV. The first polarisation lies along b and the last at 27° from c, 90° apart.", "Up to 10 eV, the mean ε₂, smoothed by 0.1 eV, has peaks of 3.9 at 3.1 eV, 8.0 at 4.3 eV and 8.9 at 5.1 eV.", "The mean index rises by 0.2676 from 656 to 486 nm, for an Abbe number of 5.9, which doesn't count, since the crystal absorbs at or near those wavelengths.", "Sunlight (AM1.5G) offers 5.9 mA/cm² above the band gap of 2.52 eV, of which a film 500 nm thick on a mirror, with no reflection at its front, absorbs 4.1 by direct transitions. With only the radiative loss of a perfect absorber with that gap, a film's efficiency would be 8.4%.", "Spin–orbit coupling, which is left out, narrows the least direct gap by 0.07 eV, and may move the onsets by as much."]}, "run_times": {"this_property": ["HSE06 single point with band energies (11 atoms, 45 k-points, bands at 7 k-points): 32 s on 16 vCPUs (Intel Xeon).", "r²SCAN+rVV10 single point with independent-particle optics (11 atoms, 48 k-points, 113 bands, k·p interpolation between the k-points): 69 s on 4 vCPUs (Intel Xeon).", "r²SCAN+rVV10 single point with independent-particle optics (11 atoms, 48 k-points, 1 k-point for the optics, 22 empty bands): 38 s on 4 vCPUs (Intel Xeon).", "Together these used 16 vCPU-minutes."]}}